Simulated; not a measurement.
{"formula": "Na3ScU2N6", "space_group": "C2/m", "property": "orbital make-up of the electronic states", "method": {"name": "r²SCAN, with Löwdin's projections of the states", "program": "our DFT code", "known_error": "In our tests on 61 crystals, our DFT code and VASP agreed within 0.05 eV on a centre and 1 point on a share nine times in ten, but another choice of orbitals often changes a share by 10 to 60% of itself, and typically moves a centre by 0.1 eV, or by 0.3 for an early metal's d and 0.7 for a metal's p."}, "notes": ["Our DFT code projects the states on free atoms' orbitals, made orthogonal by Löwdin's method, and our own script averages over energy, so counts and shares are approximate.", "A shell's centre is the mean energy of the middle 80% of its filled states, over all its element's atoms, and its marks are the means around their 10% and 90% points. Its count includes its share of the bonds, so a formally empty shell has one too.", "What a shell has below the lowest energy that is counted, as in the 2s bands of N, O and F, is left out, so its count can be short.", "Energies are from the valence-band top, and states are counted down to −12 eV. A shell may have gaps between its marks, so its centre is a mean and needn't be a level. Weight in a distant band can pull a mark far out, and the centre too.", "In reality the 5f states of U are much changed by spin–orbit coupling and by correlation, which are left out, so their figures are only a rough guide.", "The shares of the highest filled and the lowest empty state are means over any states that are degenerate with them. Those within 0.3 eV can differ, since a flatter band nearby can outweigh that state.", "The rest of the states lies in shells that aren't named, such as most elements' outer s, or in no orbital, as between the atoms. Most metals' empty p shells aren't projected on, so their neighbours' counts and shares take in part of that weight.", "The d shells of Sc and U are wide enough to take in part of the neighbours' states, so their weight in the filled states can be too high.", "The remaining notes are on the crystal's structure and ground state.", "In our tests against measurement, r²SCAN bound U₂N₃ too strongly, by 0.12 to 0.15 eV per atom, though it had UN's formation energy right.", "The gap in r²SCAN is typically 20 to 30% too narrow, by our tests.", "With spin–orbit coupling a gap in r²SCAN is usually too narrow, so it needn't be nearer the real one than the gap without."], "structure": {"cell": {"a": 5.884, "b": 10.198, "c": 5.927, "beta": 109.3}, "sites": [["Na", "2a", 0, 0, 0], ["Na", "4g", 0, 0.3381, 0], ["Sc", "2d", 0, 0.5, 0.5], ["U", "4h", 0, 0.1668, 0.5], ["N", "4i", 0.2166, 0, 0.6869], ["N", "8j", 0.235, 0.3272, 0.6856]], "relaxed_in": "r²SCAN", "starting_structure": "a calculated one from the Alexandria database"}, "values": {"filled_shells": {"Sc 3d": {"electrons_per_atom": 1.4, "centre_eV": -2.05, "lower_mark_eV": -5.9, "upper_mark_eV": -0.7}, "U 6d": {"electrons_per_atom": 2.0, "centre_eV": -2.97, "lower_mark_eV": -5.8, "upper_mark_eV": -1.3}, "U 5f": {"electrons_per_atom": 2.6, "centre_eV": -1.46, "lower_mark_eV": -3.6, "upper_mark_eV": -0.6}, "N 2p": {"electrons_per_atom": 3.9, "centre_eV": -1.95, "lower_mark_eV": -3.5, "upper_mark_eV": -0.5}}, "shares_within_0.3_eV_of_the_valence_band_top_percent": {"N 2p": 81, "U 5f": 5, "Sc 3d": 3, "U 6d": 2, "the rest": 9}, "shares_within_0.3_eV_of_the_conduction_band_bottom_percent": {"U 5f": 92, "Sc 3d": 3, "N 2p": 3, "the rest": 2}, "shares_of_the_highest_filled_state_percent": {"N 2p": 82, "U 5f": 4, "U 6d": 3, "the rest": 11}, "shares_of_the_lowest_empty_state_percent": {"U 5f": 98, "the rest": 2}}, "ground_state": {"method": "r²SCAN", "program": "our DFT code", "energy_above_hull_meV_per_atom": 0, "magnetic_order": "none"}, "run_times": {"this_property": ["Our DFT code, r²SCAN single point with density of states (12 atoms, 5×5×5 k-mesh, 1,440-point k-mesh for the density of states): 17 s on 16 vCPUs (AMD EPYC)."]}}